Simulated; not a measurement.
{"formula": "Nd2TeO6", "space_group": "P2_12_12_1", "property": "Bader charges", "method": {"name": "r²SCAN, with Bader's analysis of the density", "program": "our DFT code", "known_error": "In our tests on ten compounds of lanthanides with 4f in the core, our DFT code's charge on the lanthanide was 0.03 to 0.08 e higher than VASP's, and no other element's differed by more."}, "notes": ["A Bader charge is not an oxidation state: in a salt it's usually smaller, and in an alloy it also counts how the atoms share the space.", "Our own script averages the atoms' charges, and gives any maximum of the density on a bond between two like atoms of a non-metal or metalloid to those atoms.", "The values leave out spin–orbit coupling.", "The remaining notes are on the crystal's structure and ground state.", "Nd is calculated as trivalent, with its 4f electrons held in the core, so their moment and levels are left out. Its PAW file is pslibrary's, regenerated with an added f projector that was set by agreement with VASP.", "The gap in r²SCAN is usually too narrow, but the 4f levels that are left out, above all Pr's and Tb's, can really lie inside a wide gap, and make the real one narrower still.", "The ground state's values with spin–orbit coupling are our DFT code's without it, plus the changes that VASP finds in r²SCAN, since our DFT code can't add it with our PAW files that hold 4f electrons in the core."], "caution": "The crystal's structure or ground state is in some doubt; see the notes after the results.", "values": {"mean_charges_e": {"Nd": 2.28, "Te": 3.42, "O": -1.33}, "mean_basin_volumes_Å3": {"Nd": 16.8, "Te": 8.5, "O": 14.7}}, "structure": {"cell": {"a": 5.445, "b": 9.352, "c": 10.219}, "sites": [["Nd", "4a", 0.0263, 0.1043, 0.4594], ["Nd", "4a", 0.0333, 0.2173, 0.8627], ["Te", "4a", 0.0423, 0.4954, 0.3565], ["O", "4a", 0.0687, 0.8511, 0.0229], ["O", "4a", 0.1651, 0.946, 0.2862], ["O", "4a", 0.1795, 0.6362, 0.2429], ["O", "4a", 0.1925, 0.6378, 0.8236], ["O", "4a", 0.2199, 0.1112, 0.0661], ["O", "4a", 0.2478, 0.5857, 0.4908]], "relaxed_in": "r²SCAN", "starting_structure": "a measured one from the Crystallography Open Database"}, "ground_state": {"method": "r²SCAN", "program": "our DFT code", "energy_above_hull_meV_per_atom": 0, "magnetic_order_without_4f_moments": "none"}, "notes_on_the_results": {"notes": ["The remaining notes are on the crystal's structure and ground state.", "Learned potentials relaxed some other structures of this formula and put them higher, and DFT didn't calculate them, so one may still be lower."]}, "run_times": {"this_property": ["Our DFT code, r²SCAN single point with Bader charges (36 atoms, 90 k-points): 45 s on 16 vCPUs (AMD EPYC)."]}}